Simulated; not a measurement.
{"formula": "Hg0.486Zn0.514Te", "space_group": "F-43m", "property": "random alloy", "of": {"alloy": "Hg1-xZnxTe", "x": 0.514}, "method": {"name": "r²SCAN+rVV10 on a special quasirandom cell of 70 atoms, at 0 K and without the entropy of mixing; the gap is HSE06's without spin–orbit coupling, self-consistent on one k-point, plus what a dense mesh adds in the end members, and with degenerate band edges averaged", "program": "The DFT code, and icet 4.0 for the arrangement", "known_error": "In our tests on 14 alloys of tetrahedral semiconductors, the gap (with spin–orbit coupling, where that was calculated) was on average 0.2 eV narrower than the measured one (mostly at low temperature); outside the nitrides the bowing was on average 0.1 eV off, and usually too small; and six alloys' interaction parameters lay on average 0.03 eV from those fitted to phase diagrams, usually above."}, "notes": ["The gap with spin–orbit coupling is HSE06's, less the 0.26 eV that the coupling takes from the end members' gaps in r²SCAN+rVV10, in proportion.", "HgTe's gap counts as negative, since its bands are inverted.", "The distances are means over each shared site's 4 nearest atoms.", "The formation energy is relative to solid Hg, hcp Zn and trigonal Te.", "Our list of phases has no other structure of this formula, so none was compared."], "structure": {"cell": {"a": 6.29}, "sites": [[{"Hg": 0.486, "Zn": 0.514}, "4a", 0, 0, 0], ["Te", "4c", 0.25, 0.25, 0.25]], "relaxed_in": "r²SCAN+rVV10", "starting_structure": "one between the relaxed HgTe and ZnTe, both begun in the structure of HgTe, which is a measured one from the Crystallography Open Database"}, "values": {"band_gap_eV": 1.04, "band_gap_with_spin_orbit_eV": 0.78, "gap_type": "direct", "valence_top_at": "Γ", "conduction_bottom_at": "Γ", "bowing_at_this_x_eV": 0.43, "end_members_gaps_in_this_structure_eV": {"HgTe": -0.09, "ZnTe": 2.32}, "mixing_energy_meV_per_atom": 8.8, "interaction_parameter_eV_per_shared_site": 0.07, "formation_energy_eV_per_atom": -0.344, "density_g_per_cm3": 6.9, "volume_Å3_per_atom": 31.11, "volume_above_vegards_law_percent": -0.4, "mean_nearest_neighbour_distances_Å": {"Hg–Te": 2.81, "Zn–Te": 2.65}}, "ground_state": {"method": "r²SCAN+rVV10", "program": "dft", "energy_above_hull_meV_per_atom": 9}, "notes_on_the_results": {"notes": ["The structure is the supercell's average, in HgTe's symmetry, and the atoms lie up to 0.28 Å from its sites. A learned potential took the relaxation's first steps, and DFT finished it."]}, "run_times": {"this_property": ["r²SCAN+rVV10 single point, 8 runs (2 atoms): from 4 s (9×9×9 k-mesh, light settings) to 38 s (9×9×9 k-mesh, spin-polarised, light settings) on 4 vCPUs (Intel Xeon), summing to 90 s.", "r²SCAN+rVV10 relaxation, 3 runs (2 atoms): from 5 s (6×6×6 k-mesh, 4 steps) to 98 s (11×11×11 k-mesh, 7 steps) on 4 vCPUs, summing to 1.9 min.", "r²SCAN+rVV10 relaxation (70 atoms, 2×2×2 k-mesh, 4 steps): 7.7 min on 16 vCPUs (AMD EPYC).", "r²SCAN+rVV10 single point with band energies, 7 runs (2 atoms): from 2 s (6×6×6 k-mesh, bands at 45 k-points) to 19 s (9×9×9 k-mesh, bands at 108 k-points) on 4 vCPUs, summing to 49 s.", "r²SCAN+rVV10 single point with band energies (70 atoms, 1 k-point, bands at 5 k-points): 3.1 min on 16 vCPUs (AMD EPYC).", "r²SCAN+rVV10 single point with density of states (2 atoms, 2,000 k-points): 17 s on 4 vCPUs (Intel Xeon).", "r²SCAN+rVV10+SOC single point with density of states (2 atoms, 2,000 k-points): 9 s on 16 vCPUs (Intel Xeon).", "r²SCAN+rVV10+SOC single point with band energies, 3 runs (2 atoms): from 12 s (35 k-points, bands at 5 k-points) to 50 s (2,000 k-points, bands at 8 k-points) on 4 vCPUs (Intel Xeon), summing to 76 s.", "The learned potential PET-MAD, first guess at the structure, which DFT may not use (2 atoms): 9 s on 4 vCPUs (Intel Xeon).", "The learned potential PET-MAD, relaxations of the shaken end members, with the choice of their supercell (70 atoms): 25 s on 4 vCPUs (Intel Xeon).", "HSE06 single point with band energies, 4 runs (2 atoms, bands at 5 k-points): from 8 s (35 k-points) to 25 s (6×6×6 k-mesh) on 16 vCPUs (AMD EPYC), summing to 58 s.", "icet and the learned potential PET-MAD, search for a special quasirandom structure, and its relaxation to start DFT from (70 atoms): 28 s on 4 vCPUs (Intel Xeon).", "HSE06 single point with unfolded bands (70 atoms, 1 k-point, bands at 2 k-points): 10 min on 32 vCPUs (AMD EPYC).", "Together these used 9.1 vCPU-hours.", "Of these, the runs added for a random alloy's supercell used 9.0 vCPU-hours.", "Its runs, timed or not, include those on its pure end members."]}}